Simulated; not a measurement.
{"series": "The resistivity of V in place of an atom in conductors for wiring (those whose own defects typically add over 60 µΩ·cm per at.%)", "what_changes": "the conductor, and the site in a compound", "about": "These values are gathered from the members' own records, and the series may have further members that aren't given here. A pair of members is compared in the methods that have both. The methods disagree on it if two put it in opposite orders, each by more than any stated margin, and it's otherwise too close to tell if one is within that margin. Signs are counted likewise. A percentage is null where the mean size is within the margin. Agreement between methods doesn't show that they're right.", "quantities": [{"quantity": "the added resistivity in the dilute limit, in µΩ·cm per at.%, as a mean over directions", "methods_and_checks": ["The cold residual resistivity of a lone relaxed defect, by plane-wave PAW DFT, with no spin–orbit coupling. This method passed its lab check on elemental metals. The main method differed from the measured residual resistivities of 67 solutes and vacancies, in 12 elemental metals, by 30% on average, where our limit for passing is 35%. The 6 vacancies were off by a factor of 1.6 on average (5 too high), and the 12 solutes in cobalt by a factor of 1.6 on average (11 too low). The worst was a magnetic solute, too low by a factor of 4.9 in r²SCAN, but within a quarter in three other functionals. The main method differed from 6 less certain values, among them Ru's only two, by a factor of 2.3 on average. We found no measurement for Rh, Ir or a compound."], "members": [{"member": "CoSi: V on the Co site", "note": "Its final runs have a smearing of 0.03 eV, in place of our usual 0.1, unless this note says otherwise. Defects add very much in this crystal, as they do in semimetals. The value is only the slope at vanishing concentration, with the pure, cold crystal's Fermi level. A whole at.% would shift and blur the bands, and may add far less, as it may at room temperature. The small cell's value is 33% lower, so the large one's may not have converged. It has a moment only in r²SCAN and RPBE, and r²SCAN tends to overstate metals' moments. In RPBE the program warns that the defect's disturbance fills the supercell.", "r²SCAN": 1280.0, "PBEsol": 2680.0, "RPBE": 1100.0}, {"member": "CoSi: V on the Si site", "note": "Its final runs have a smearing of 0.03 eV, in place of our usual 0.1, unless this note says otherwise. Defects add very much in this crystal, as they do in semimetals. The value is only the slope at vanishing concentration, with the pure, cold crystal's Fermi level. A whole at.% would shift and blur the bands, and may add far less, as it may at room temperature. The small cell's value is 21% higher, so the large one's may not have converged. In r²SCAN, PBEsol, RPBE and LAK the program warns that the defect's disturbance fills the supercell.", "r²SCAN": 53.0, "PBEsol": 46.2, "RPBE": 46.3, "LAK": 61.7}, {"member": "MoSi2: V on the Mo site", "note": "Defects add very much in this crystal, as they do in semimetals. The value is only the slope at vanishing concentration, with the pure, cold crystal's Fermi level. A whole at.% would shift and blur the bands, and may add far less, as it may at room temperature. The small cell's value is 57% higher, so the large one's may not have converged. In r²SCAN, PBEsol, RPBE and LAK the program warns that the defect's disturbance fills the supercell.", "r²SCAN": 17.8, "PBEsol": 14.2, "RPBE": 15.6, "LAK": 22.7}, {"member": "MoSi2: V on the Si site", "note": "Defects add very much in this crystal, as they do in semimetals. The value is only the slope at vanishing concentration, with the pure, cold crystal's Fermi level. A whole at.% would shift and blur the bands, and may add far less, as it may at room temperature. The small cell's value is 23% higher, so the large one's may not have converged. In r²SCAN, PBEsol, RPBE and LAK the program warns that the defect's disturbance fills the supercell.", "r²SCAN": 40.0, "PBEsol": 34.9, "RPBE": 36.4, "LAK": 46.2}], "agreement": {"margin": 0.1, "PBEsol against r²SCAN": {"on_each_member's_sign": {"agree": 4, "disagree": 0}, "on_each_pair's_order": {"agree": 6, "disagree": 0}, "mean_difference": 346.0, "mean_absolute_difference_as_percent_of_the_mean_size": 101.8, "mean_absolute_difference_in_changes_between_members_as_percent_of_their_mean_size": 111.1}, "RPBE against r²SCAN": {"on_each_member's_sign": {"agree": 4, "disagree": 0}, "on_each_pair's_order": {"agree": 6, "disagree": 0}, "mean_difference": -48.1, "mean_absolute_difference_as_percent_of_the_mean_size": 13.8, "mean_absolute_difference_in_changes_between_members_as_percent_of_their_mean_size": 14.1}, "LAK against r²SCAN": {"on_each_member's_sign": {"agree": 3, "disagree": 0}, "on_each_pair's_order": {"agree": 3, "disagree": 0}, "mean_difference": 6.6, "mean_absolute_difference_as_percent_of_the_mean_size": 17.9, "mean_absolute_difference_in_changes_between_members_as_percent_of_their_mean_size": 10.8}}}]}